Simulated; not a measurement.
{"title": "HF breaking the last Ge–Ge back bond of (*Ge)GeH₂(OH), on Ge(111), with one H on each top Ge atom", "sort": "cleavage of the last back bond", "process": "chemical etching, by neutral molecules or atoms in a vacuum, with no ions, light or solvent", "equation": "(*Ge)GeH₂(OH) + HF(g) → *GeH + GeH₂F(OH)(g)", "notation": "A star marks an atom that is bound to the rest of the solid, a dot a dangling bond, and (g) one molecule or atom in the gas.", "surface": "Ge(111), with one H on each top Ge atom. In place of one H, a further Ge atom with H, H and OH was bound to the surface.", "molecules": ["HF, hydrogen fluoride"], "series": [{"series": "A molecule breaks one of a surface atom's bonds (the proton's relay: none; the surface: Ge(111), with one H on each top Ge atom; the site: 1; the bond: to *Ge (a back bond); the atom's end groups: H₂(OH); the atom's bonds to the solid: 1; the added atom: Ge)", "what_changes": "the etchant", "here": "HF"}, {"series": "A molecule breaks one of a surface atom's bonds (the etchant: HF; the surface: Ge(111), with one H on each top Ge atom; the site: 1; the bond: to *Ge (a back bond); the atom's end groups: H₂(OH); the atom's bonds to the solid: 1; the added atom: Ge)", "what_changes": "the proton's relay", "here": "none"}, {"series": "A molecule breaks one of a surface atom's bonds (the etchant: HF; the proton's relay: none; the surface: Ge(111), with one H on each top Ge atom; the site: 1; the bond: to *Ge (a back bond); the atom's bonds to the solid: 1; the added atom: Ge)", "what_changes": "the atom's end groups", "here": "H₂(OH)"}], "method": {"slab": "The slab was cut from the bulk crystal, with 3 bilayers and an H-capped back. The lowest bilayer and its H are held. For this record DFT relaxed all but the 27 held atoms of the slab's 76 (Ge₅₅H₂₀O), in a periodic cell of 12.00 by 12.00 Å at 120° (1.25 nm²) that is 27.5 Å high. The cell's sides and the held atoms' places were set beforehand, with our DFT code, another plane-wave PAW code.", "dft": "Plane-wave PAW DFT in VASP 6.6.1, with a cutoff of 500 eV, a 2×2 mesh of k-points shifted from Γ by 0.5 and 0.5 of a step, Gaussian smearing of 0.01 eV and a dipole correction. Each gas is one molecule in a box, at the same cutoff. The PAW datasets are VASP's F_GW_new, Ge_GW, Ge_d, H_GW and O_GW_new, whose projectors are applied in real space on slabs. Of an element's two, the one with the d shell as valence is for its atoms in the bonds that the search named, those that leave, those bound to N, O or F before the step, and a gas's. Structures were converged on r²SCAN+rVV10's own forces, to 0.045 eV/Å unless a doubt says otherwise, by our optimiser, in which a learned potential only chooses the next point. Each energy is then a single point from a fresh start, with its total moment held at a whole number. Where a closed shell on a slab had orbitals that polarise easily, or a narrow gap, a start with opposed moments was tried too, and a triplet if that won, if the gap was narrow or, in r²SCAN+rVV10, if one atom had filled and empty levels close together. A molecule with a small gap was tried at other total moments. Other methods began from r²SCAN+rVV10's moments, and on a slab kept an open shell's total. The lowest state is given, and that search can miss a lower one. The values in HSE06-D3(BJ), rev-vdW-DF2 and RPBE are such single points on r²SCAN+rVV10's structures, and not those methods' own minima or saddles. RPBE has no dispersion term, so can put a state that dispersion binds, as it does a large adsorbed molecule, far too high. Short launches in RPBE start each run, seed its spins, and print the charges of r²SCAN+rVV10's orbitals, which they then hold still. Their energies and forces, of which VASP can warn, aren't used. HSE06's exact exchange is on VASP's coarser grid (PRECFOCK = Fast), which by an estimate puts about 1% of such cases off by 0.02 to 0.05 eV, or over 10% of a small value.", "search": "Paths were searched with the potential PET-MAD (PET-MAD-S 1.6, learned from r²SCAN without spin), with D3(BJ) added. From 1 choice of reacting atoms it relaxed 112 poses with the bonds half made, tried to climb from 21 of them to saddles, and drove the bonds from 10 other starts, and found 22 paths, repeats included. 7 of the lowest paths were then tried in DFT. The record gives one that runs downhill from the gas if there is one, and otherwise the lowest, preferring those without side reactions. Each saddle has a negative curvature in DFT, and was followed down on both sides. A lower path, or another reaction altogether, may exist. Any barrier between the gas and the path's start wasn't searched for in DFT. Beside those counts, a second search from 40 new starts, with another learned potential, offered DFT two further paths. The lowest product was also sought by a second search, from new starts.", "clusters": "A value “on a cluster” is the slab's in HSE06-D3(BJ), plus the named method's less HSE06-D3(BJ)'s on H13FGe5O, which is cut from each structure around the reacting atoms, with H on its 9 cut bonds. A gas is its own cluster. Those runs are PySCF's, all-electron and scalar-relativistic (X2C), with density fitting and no counterpoise correction. The functionals are in x2c-TZVPPall with added diffuse functions, and the VV10 and rVV10 terms are evaluated on densities that were converged without them. CCSD(T) is on restricted Hartree–Fock orbitals in x2c-TZVPPall, with a frozen core, and without the empty natural orbitals that MP2 and HSE06 hardly fill. MP2 adds those orbitals and the step to x2c-QZVPPall with diffuse functions, without extrapolating. Whatever the cluster leaves out, such as most of a molecule's binding by dispersion, stays the hybrid's. As a test of the cut, the change from r²SCAN+rVV10 to HSE06-D3(BJ) in the barrier differs by 0.01 eV between cluster and slab, or 1% of that value. In six steps of deposition, ωB97M-V's values on a cluster lay a mean 0.07 eV (6%) from its values on the whole slab in our DFT code, mostly binding more, and 0.19 eV (25%) for one adsorption.", "zero_point_terms": "They are harmonic, from the vibrations of 11 atoms at and around the reacting bonds, with all the others held. DFT's are from central differences of 0.03 Å, which soften the turning of an X–H, so that a free H₂'s or HF's reads up to about 200i cm⁻¹. "}, "known_errors": ["Where 17 saddles from the same search were set against experiments, mostly for small molecules on silicon and metals, r²SCAN+rVV10's energy from the gas was off by 0.38 eV on average (70% of their mean size), and too low in 16. Against seven measured activation energies of eliminations from silanes, halodisilanes and germanes in the gas, r²SCAN+rVV10 with zero-point terms was off by 0.18 eV on average (8%), and missed our mark on the changes between like reactions (0.28 eV off, or about 100% of their mean size). On those molecules ωB97M-V (7%) and CCSD(T) (5%) met our marks. The highest step of one atom's removal didn't predict the measured activation energies of eight whole etches of Si and SiO₂, and missed our mark. Three of those, all by halogens or their atoms, had a stage for which no path to a stable product was found, and the other five were off by 0.8 eV on average (about 80%). These checks, and any counts of repeated searches, are from calculations in our DFT code, another code. The quickest 26 of 28 steps that were searched afresh in both codes had the same sort of outcome, though in one a search found only a part of the path. Their r²SCAN+rVV10 barriers and other energies differed by a mean 0.018 eV (under 2%), and by at most 0.05 eV but for two reaction energies (0.13 and 0.28 eV), whose searches probably found different products. The other 2 weren't compared.", "In a random 44 steps with a whole barrier, a harder search from another seed moved that by a mean 0.04 eV (3%), and lowered no highest saddle by over 0.05 eV, but in two it found only a barrier 0.3 or 0.5 eV (5 or 48%) higher. Of eight with a partial or stray path, it lowered one by 1.05 eV (75% of those barriers' mean). Of 11 with no barrier, it gave a saddle in one. ", "Energies are electronic ones, extrapolated to no smearing, with no zero-point, thermal or entropy terms and no spin–orbit coupling. They hold for this slab and coverage, and the slab's size wasn't varied for this case."], "reacting_bonds": {"mechanism_searched": "The reacting Ge atom gains F, and the Ge atom from which it parts gains H.", "site_and_mechanism": "directly", "bonds_to_form": ["Ge72–F77", "Ge46–H78"], "bonds_to_break": ["F77–H78", "Ge72–Ge46"]}, "outcome": "One saddle was found on the path.", "values": [{"quantity": "barrier", "definition": "The energy of the saddle less that of the adsorbed complex. The path itself starts 0.33 eV above the latter, and no barrier between those two was calculated.", "eV": {"r²SCAN+rVV10": 1.94, "CCSD(T) on a cluster": 2.33, "HSE06-D3(BJ)": 2.15, "rev-vdW-DF2": 1.86, "RPBE": 1.98, "ωB97M-V on a cluster": 2.19}, "agreement": "The slab's 3 methods with dispersion span 0.29 eV, or 15% of r²SCAN+rVV10's value.", "zero_point_term_to_add_eV": {"r²SCAN+rVV10": -0.15}}, {"quantity": "saddle's energy from the gas", "definition": "The energy of the saddle less that of the reactants apart. It's negative where the saddle lies below the gas's level.", "eV": {"r²SCAN+rVV10": 1.39, "CCSD(T) on a cluster": 1.88, "HSE06-D3(BJ)": 1.64, "rev-vdW-DF2": 1.34, "RPBE": 1.69, "ωB97M-V on a cluster": 1.7}, "agreement": "The slab's 3 methods with dispersion agree on the sign, and span 0.30 eV, or 22% of r²SCAN+rVV10's value. RPBE, without dispersion, has the same sign as r²SCAN+rVV10.", "zero_point_term_to_add_eV": {"r²SCAN+rVV10": -0.07}}, {"quantity": "reverse barrier", "definition": "The energy of the saddle less that of the path's end.", "eV": {"r²SCAN+rVV10": 1.73, "CCSD(T) on a cluster": 2.1, "HSE06-D3(BJ)": 1.77, "rev-vdW-DF2": 1.57, "RPBE": 1.76, "ωB97M-V on a cluster": 2.0}, "agreement": "The slab's 3 methods with dispersion span 0.20 eV, or 12% of r²SCAN+rVV10's value.", "zero_point_term_to_add_eV": {"r²SCAN+rVV10": -0.08}}, {"quantity": "adsorption energy", "definition": "The energy of the adsorbed complex less that of the reactants apart. It's negative where the gas binds, before it reacts. Only places near the reacting sites were searched.", "eV": {"r²SCAN+rVV10": -0.55, "CCSD(T) on a cluster": -0.45, "HSE06-D3(BJ)": -0.51, "rev-vdW-DF2": -0.52, "RPBE": -0.29, "ωB97M-V on a cluster": -0.49}, "agreement": "The slab's 3 methods with dispersion agree on the sign, and span 0.04 eV, or 7% of r²SCAN+rVV10's value. RPBE, without dispersion, has the same sign as r²SCAN+rVV10.", "zero_point_term_to_add_eV": {"r²SCAN+rVV10": 0.08}}, {"quantity": "reaction energy", "definition": "The energy of the products apart less that of the reactants apart. It's negative where the step releases energy. The surface after was relaxed from this path's end, and may not be in its lowest form.", "eV": {"r²SCAN+rVV10": -0.08, "CCSD(T) on a cluster": 0.02, "HSE06-D3(BJ)": 0.13, "rev-vdW-DF2": -0.04, "RPBE": -0.34, "ωB97M-V on a cluster": -0.05}, "agreement": "The slab's 3 methods with dispersion disagree on the sign, and span 0.21 eV. RPBE, without dispersion, has the same sign as r²SCAN+rVV10.", "zero_point_term_to_add_eV": {"r²SCAN+rVV10": -0.01}}, {"quantity": "reaction energy before anything leaves", "definition": "The energy of the path's end less that of the reactants apart.", "eV": {"r²SCAN+rVV10": -0.34, "CCSD(T) on a cluster": -0.22, "HSE06-D3(BJ)": -0.13, "rev-vdW-DF2": -0.23, "RPBE": -0.06, "ωB97M-V on a cluster": -0.3}, "agreement": "The slab's 3 methods with dispersion agree on the sign, and span 0.21 eV, or 62% of r²SCAN+rVV10's value. RPBE, without dispersion, has the same sign as r²SCAN+rVV10.", "zero_point_term_to_add_eV": {"r²SCAN+rVV10": 0.01}}, {"quantity": "desorption energy of what leaves", "definition": "The energy of the products apart less that of the path's end. It includes the surface's relaxation afterwards, and no barrier to it was searched for.", "eV": {"r²SCAN+rVV10": 0.26, "CCSD(T) on a cluster": 0.24, "HSE06-D3(BJ)": 0.26, "rev-vdW-DF2": 0.2, "RPBE": -0.28, "ωB97M-V on a cluster": 0.26}, "agreement": "The slab's 3 methods with dispersion agree on the sign, and span 0.06 eV, or 23% of r²SCAN+rVV10's value. RPBE, without dispersion, has the opposite sign to r²SCAN+rVV10.", "zero_point_term_to_add_eV": {"r²SCAN+rVV10": -0.02}}], "rate_constants": {"about": "log₁₀ of rates in s⁻¹ over one saddle at one site, by harmonic transition-state theory. Each takes its method's energies, and r²SCAN+rVV10's quantum vibrations of the atoms that the zero-point terms cover, with those under 50 cm⁻¹ raised to that. The spread is that of the methods with dispersion. It isn't the whole error, since tunnelling, other paths, anharmonic motion and the other atoms' entropy are left out. None is given where a barrier is too low for the theory, or from a molecule that the method binds by under 3kT. They haven't been checked against measurements, and aren't rates of growth or etching.", "tables": [{"of": "From the gas over the saddle. It's for a free site and an ideal gas at 1 Torr, and holds while adsorbed molecules mostly desorb again. None is given where they would mostly fill the site.", "rates": [{"celsius": 25, "log10_per_second": {"r²SCAN+rVV10": -19.4, "CCSD(T) on a cluster": -27.6, "HSE06-D3(BJ)": -23.6, "rev-vdW-DF2": -18.5, "RPBE": -24.4, "ωB97M-V on a cluster": -24.6}, "spread_in_decades": 9.1}, {"celsius": 250, "log10_per_second": {"r²SCAN+rVV10": -9.9, "CCSD(T) on a cluster": -14.5, "HSE06-D3(BJ)": -12.3, "rev-vdW-DF2": -9.3, "RPBE": -12.7, "ωB97M-V on a cluster": -12.8}, "spread_in_decades": 5.2}, {"celsius": 600, "log10_per_second": {"r²SCAN+rVV10": -4.7, "CCSD(T) on a cluster": -7.4, "HSE06-D3(BJ)": -6.1, "rev-vdW-DF2": -4.3, "RPBE": -6.4, "ωB97M-V on a cluster": -6.4}, "spread_in_decades": 3.1}]}, {"of": "From the adsorbed complex over the saddle. The molecule can desorb instead, so this doesn't rank gases by how readily they react.", "rates": [{"celsius": 25, "log10_per_second": {"r²SCAN+rVV10": -18.4, "CCSD(T) on a cluster": -24.9, "HSE06-D3(BJ)": -21.9, "rev-vdW-DF2": -16.9, "RPBE": -19.0, "ωB97M-V on a cluster": -22.6}, "spread_in_decades": 8.0}, {"celsius": 250, "log10_per_second": {"r²SCAN+rVV10": -5.2, "CCSD(T) on a cluster": -8.9, "HSE06-D3(BJ)": -7.2, "rev-vdW-DF2": -4.4, "RPBE": -5.6, "ωB97M-V on a cluster": -7.6}, "spread_in_decades": 4.5}, {"celsius": 600, "log10_per_second": {"r²SCAN+rVV10": 1.8, "CCSD(T) on a cluster": -0.4, "HSE06-D3(BJ)": 0.6, "rev-vdW-DF2": 2.3, "RPBE": null, "ωB97M-V on a cluster": 0.4}, "spread_in_decades": 2.7}]}, {"of": "Backwards from the path's end over the saddle. The molecule can desorb instead, so this doesn't rank gases by how readily they react.", "rates": [{"celsius": 25, "log10_per_second": {"r²SCAN+rVV10": -15.9, "CCSD(T) on a cluster": -22.0, "HSE06-D3(BJ)": -16.6, "rev-vdW-DF2": -13.2, "RPBE": null, "ωB97M-V on a cluster": -20.5}, "spread_in_decades": 8.8}, {"celsius": 250, "log10_per_second": {"r²SCAN+rVV10": -3.8, "CCSD(T) on a cluster": -7.3, "HSE06-D3(BJ)": -4.2, "rev-vdW-DF2": -2.2, "RPBE": null, "ωB97M-V on a cluster": -6.4}, "spread_in_decades": 5.1}, {"celsius": 600, "log10_per_second": {"r²SCAN+rVV10": 2.7, "CCSD(T) on a cluster": null, "HSE06-D3(BJ)": 2.5, "rev-vdW-DF2": null, "RPBE": null, "ωB97M-V on a cluster": 1.1}}]}]}, "notes": ["A separate search over sites and conformers found no product of this equation alone that lies more than 0.05 eV below this path's."], "states": {"about": "All of these are r²SCAN+rVV10's, unless a key names another method. An atom's number is its place in the cell, and a bonded neighbour is any atom within about 1.3 times the sum of the covalent radii, which at a saddle can be a mere contact. Energies count from the surface before the step, with any arriving gas far away. An imaginary wavenumber is from DFT's curvature along a direction that the optimiser's model gave, so its size is roughly a lower limit. Stiff vibrations are the harmonic ones above 1300 cm⁻¹, of the atoms around the reacting bonds alone. A slab's gap and edges are those of the whole thin slab at its k-points, surface states and underside included, so they aren't the material's own. Those points omit Γ, so they can overstate even the slab's gap, and serve only to compare states. Where a molecule has no bound empty level, its LUMO is a state of its box. The dipole is the whole cell's, and is positive where its positive end is on top. Bader's charges are left out where their basins were doubtful, and on a slab with covalent bonds between like atoms, where their signs can mislead. Hirshfeld's are on another scale, and are usually several times smaller. ", "in_order": [{"state": "the surface before the step", "is": "a minimum", "lengths_Å": {"Ge72–Ge46": 2.43}, "stiff_vibrations_per_cm": [2079, 2137, 3752], "bonded_neighbours_Å": {"Ge46": "Ge72 2.43, Ge40 2.44, Ge39 2.44, Ge37 2.44", "Ge72": "H74 1.53, H73 1.54, O75 1.79, Ge46 2.43"}, "hirshfeld_charges_e": {"Ge46": -0.01, "Ge72": 0.29}, "gap_eV": {"r²SCAN+rVV10": 1.49, "HSE06-D3(BJ)": 1.82}, "band_edges_from_the_vacuum_eV": {"r²SCAN+rVV10": {"highest_filled": -4.89, "lowest_empty": -3.41}, "HSE06-D3(BJ)": {"highest_filled": -5.07, "lowest_empty": -3.25}}, "dipole_e_Å": -0.14}, {"state": "the arriving gas", "is": "a molecule of HF", "lengths_Å": {"F77–H78": 0.92}, "stiff_vibrations_per_cm": [4055], "bonded_neighbours_Å": {"F77": "H78 0.92", "H78": "F77 0.92"}, "hirshfeld_charges_e": {"F77": -0.22, "H78": 0.22}, "homo_lumo_gap_eV": {"r²SCAN+rVV10": 9.72, "HSE06-D3(BJ)": 10.73}}, {"state": "the adsorbed complex", "is": "a minimum off the path, the lowest that was found with the gas whole, which may lie at another site", "energy_eV": -0.55, "lengths_Å": {"F77–H78": 0.96, "H78–O75": 1.58, "F77–O75": 2.54}, "stiff_vibrations_per_cm": [2101, 2149, 3238, 3771], "bonded_neighbours_Å": {"O75": "H76 0.96, Ge72 1.82", "F77": "H78 0.96", "H78": "F77 0.96"}, "hirshfeld_charges_e": {"O75": -0.26, "F77": -0.24, "H78": 0.11}, "gap_eV": {"r²SCAN+rVV10": 1.48, "HSE06-D3(BJ)": 1.81}, "dipole_e_Å": -0.23}, {"state": "the path's start", "is": "a minimum", "energy_eV": -0.22, "lengths_Å": {"Ge72–F77": 2.91, "Ge46–H78": 3.8, "F77–H78": 0.94, "Ge72–Ge46": 2.44}}, {"state": "the saddle", "is": "a saddle", "energy_eV": 1.39, "lengths_Å": {"Ge72–F77": 2.08, "Ge46–H78": 1.76, "F77–H78": 1.32, "Ge72–Ge46": 2.89}, "angles_deg": {"H78–F77–Ge72": 61, "Ge46–Ge72–F77": 74, "F77–H78–Ge46": 172, "Ge72–Ge46–H78": 38}, "imaginary_wavenumber_per_cm": 905, "stiff_vibrations_per_cm": [2158, 2218, 3706], "bonded_neighbours_Å": {"Ge46": "H78 1.76, Ge39 2.44, Ge37 2.44, Ge40 2.45, Ge72 2.89", "Ge72": "H74 1.51, H73 1.52, H78 1.84, O75 1.81, F77 2.08, Ge46 2.89", "F77": "Ge72 2.08", "H78": "Ge46 1.76, Ge72 1.84"}, "hirshfeld_charges_e": {"Ge46": 0.03, "Ge72": 0.41, "F77": -0.24, "H78": 0.0}, "gap_eV": {"r²SCAN+rVV10": 1.49, "HSE06-D3(BJ)": 1.83}, "dipole_e_Å": -0.03}, {"state": "the path's end", "is": "a minimum", "energy_eV": -0.34, "lengths_Å": {"Ge72–F77": 1.75, "Ge46–H78": 1.54, "F77–H78": 2.65, "Ge72–Ge46": 4.32}, "stiff_vibrations_per_cm": [2062, 2158, 2209, 3770], "bonded_neighbours_Å": {"Ge46": "H78 1.54, Ge37 2.43, Ge39 2.44, Ge40 2.44", "Ge72": "H74 1.52, H73 1.52, F77 1.75, O75 1.76", "F77": "Ge72 1.75", "H78": "Ge46 1.54"}, "hirshfeld_charges_e": {"Ge46": 0.06, "Ge72": 0.5, "F77": -0.21, "H78": -0.06}, "gap_eV": {"r²SCAN+rVV10": 1.48, "HSE06-D3(BJ)": 1.82}, "dipole_e_Å": 0.3}, {"state": "the surface after the step", "is": "a minimum", "lengths_Å": {"Ge46–H78": 1.54}, "stiff_vibrations_per_cm": [2036], "bonded_neighbours_Å": {"Ge46": "H78 1.54, Ge40 2.44, Ge39 2.44, Ge37 2.44", "H78": "Ge46 1.54"}, "hirshfeld_charges_e": {"Ge46": 0.05, "H78": -0.06}, "gap_eV": {"r²SCAN+rVV10": 1.49, "HSE06-D3(BJ)": 1.82}, "band_edges_from_the_vacuum_eV": {"r²SCAN+rVV10": {"highest_filled": -4.69, "lowest_empty": -3.2}, "HSE06-D3(BJ)": {"highest_filled": -4.87, "lowest_empty": -3.05}}, "dipole_e_Å": 0.0}, {"state": "the leaving gas", "is": "a molecule of GeH₃OF", "lengths_Å": {"Ge72–F77": 1.74}, "stiff_vibrations_per_cm": [2155, 2209, 3815], "bonded_neighbours_Å": {"Ge72": "H73 1.52, H74 1.52, F77 1.74, O75 1.76", "F77": "Ge72 1.74"}, "hirshfeld_charges_e": {"Ge72": 0.51, "F77": -0.27}, "homo_lumo_gap_eV": {"r²SCAN+rVV10": 7.46, "HSE06-D3(BJ)": 8.2}}]}, "structures": {"about": "Positions in Å of the reacting groups and the atoms that hold them, with the vacuum along +z. The minima and saddles are r²SCAN+rVV10's. The slab is periodic in its plane, so two bonded atoms may be printed a cell apart.", "the path's start": "Ge37 2.01 8.07 14.08; Ge39 4.01 4.64 14.06; Ge40 6.00 8.09 14.09; Ge46 4.01 6.93 14.91; Ge72 3.74 6.74 17.32; H73 4.79 5.83 17.98; H74 3.55 8.07 18.04; O75 2.13 5.94 17.49; H76 2.19 5.00 17.33; F77 6.29 8.11 17.60; H78 6.99 7.65 17.16", "the saddle": "Ge37 1.98 8.08 14.10; Ge39 4.00 4.61 14.09; Ge40 6.01 8.09 14.02; Ge46 4.01 6.93 14.84; Ge72 3.55 6.82 17.69; H73 4.25 5.85 18.62; H74 2.91 8.12 18.14; O75 2.10 5.91 17.11; H76 2.26 4.95 17.07; F77 5.38 7.77 17.45; H78 4.74 7.32 16.38", "the path's end": "Ge37 2.00 8.08 14.03; Ge39 4.00 4.62 14.11; Ge40 6.00 8.07 14.09; Ge46 3.98 6.94 14.86; Ge72 5.34 5.30 18.63; H73 6.35 4.40 19.32; H74 4.86 6.55 19.34; O75 3.89 4.43 18.13; H76 4.10 3.61 17.66; F77 6.14 5.83 17.17; H78 3.89 6.99 16.40"}, "run_times": ["relaxations with the learned potential PET-MAD and D3(BJ) (76 atoms): 77 s on 8 vCPUs (AMD EPYC).", "search for the step's paths with the learned potential PET-MAD and D3(BJ) (78 atoms): 3,086 s on 16 vCPUs (AMD EPYC).", "starts for a second search with the learned potential PET-MAD and D3(BJ) (78 atoms): 273 s on 8 vCPUs (AMD EPYC).", "searches for saddles and their ends with a learned potential, and not DFT (78 atoms): 48 s on one shared H100.", "single points on a second search's paths with the learned potential PET-MAD and D3(BJ) (78 atoms): 106 s on 4 vCPUs (Intel Xeon).", "search for the lowest product with the learned potential PET-MAD and D3(BJ) (78 atoms): 90 s on 16 vCPUs (Intel Xeon).", "first guesses at the step's saddles with the learned potential PET-MAD and D3(BJ) (78 atoms): 196 s on 16 vCPUs (Intel Xeon).", "relaxations with a learned potential, and not DFT (72 atoms): 13 s on one shared H100.", "checks of the proposed structures with the learned potential PET-MAD and D3(BJ) (78 atoms): 36 s on 8 vCPUs (AMD EPYC).", "single points of a molecule or a capped cluster in HSE06-D3(BJ), ωB97M-V, r²SCAN+rVV10, in a triple-zeta basis, in PySCF, 4 runs (2 to 18 atoms): 10 to 199 s each on 8 vCPUs (AMD EPYC, Intel Xeon).", "CCSD(T) of a molecule or a capped cluster in a triple-zeta basis, with MP2 in a quadruple-zeta one, in PySCF, 2 runs (14 to 18 atoms): 285 to 1,778 s each on 16 vCPUs (AMD EPYC, Intel Xeon).", "CCSD(T) of a molecule or a capped cluster in a triple-zeta basis, with MP2 in a quadruple-zeta one, in PySCF, 2 runs (2 to 6 atoms): 10 to 36 s each on 8 vCPUs (AMD EPYC).", "single points of a molecule or a capped cluster in HSE06-D3(BJ), ωB97M-V, r²SCAN+rVV10, in a triple-zeta basis, in PySCF, 3 runs (20 atoms): 106 to 124 s each on 16 vCPUs (AMD EPYC).", "CCSD(T) of a molecule or a capped cluster in a triple-zeta basis, with MP2 in a quadruple-zeta one, in PySCF, in which at least one calculation stopped for want of memory, 3 runs (20 atoms): 56 to 67 s each on 16 vCPUs (AMD EPYC, Intel Xeon).", "CCSD(T) of a molecule or a capped cluster in a triple-zeta basis, with MP2 in a quadruple-zeta one, in PySCF, 3 runs (20 atoms): 1,764 to 2,948 s each on 32 vCPUs (AMD EPYC, Intel Xeon)."]}